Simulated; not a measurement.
{"formula": "Ba2HfSe2S2", "space_group": "I4/mmm", "property": "point defect", "of": {"defect": "Tb on Ba's site"}, "method": {"name": "r²SCAN+rVV10 supercell at one k-point, searched from several starting structures in PBEsol, corrected for its size, and set against HSE06's band edges, with the 4f electrons of Tb held in the core, as many as Tb³⁺ has", "program": "VASP 6.6.1, with our DFT code for the band edges and the permittivity, and pydefect 0.10.1 for the correction", "known_error": "This sort of defect wasn't checked systematically, but donors' levels deeper than 0.1 eV were 0.4 eV from measured ones on average, and anion vacancies' 0.6 eV; any level at which the 4f shell of Tb gains or loses an electron is missing, and so is any charge that needs one; formation energies were 0.5 eV off for Schottky and Frenkel pairs, nearly all in halides, and a like calculation of neutral oxygen vacancies was 0.8 eV off."}, "notes": ["Charges from +1 to −1 were calculated, in a supercell of 56 atoms whose images lie 9.9 Å apart. There, at one mean-value k-point, away from Γ, VASP relaxed twelve defect structures with PBEsol, and then, with r²SCAN+rVV10, the best at each charge that the defect held. A relaxation stops, often at its first step in the second functional, once it is predicted to gain under 4 meV more in the first or 8 meV in the second, and that gain is counted. One that runs out of steps may have up to 50 meV left. The size correction (after Kumagai and Oba) uses a static permittivity of 17 to 30 by axis.", "The 4f electrons of Tb are held in the core, so any band edge, level or trapping that they would bring is left out.", "Only the nearest neighbours are listed, so longer bonds may be left out.", "The remaining notes are on the crystal's structure and ground state.", "With spin–orbit coupling a gap in r²SCAN+rVV10 is usually too narrow, so it needn't be nearer the real one than the gap without."], "caution": "Some of these results are doubtful; see the notes after them.", "structure": {"cell": {"a": 4.939, "c": 16.352}, "sites": [["Ba", "4e", 0, 0, 0.3611], ["Hf", "2a", 0, 0, 0], ["Se", "4e", 0, 0, 0.1644], ["S", "4c", 0, 0.5, 0]], "relaxed_in": "r²SCAN+rVV10", "starting_structure": "a calculated one from the Alexandria database"}, "values": {"host_band_gap_eV": 1.41, "stable_charges": [1, 0], "transition_levels": [{"charges": "+1/0", "above_valence_band_eV": 1.4, "below_conduction_band_eV": 0.01, "kind": "shallow donor"}], "formation_energy_with_fermi_level_at_valence_band_top_eV": {"+1": -0.72, "0": 0.68}, "formation_energy_with_fermi_level_in_mid_gap_eV": -0.01, "growth_for_these_energies": {"favours_the_defect": "most", "chemical_potentials_from_elements_at_0_K_eV": {"Tb": -3.0, "Ba": -3.22}, "in_equilibrium_with": ["solid HfS from the Materials Project", "solid BaTb₂Se₄ (structure by analogy)", "solid Tb₂HfS₅ from the Materials Project"]}}, "ground_state": {"method": "r²SCAN+rVV10", "program": "our DFT code", "energy_above_hull_meV_per_atom": 0, "magnetic_order": "none"}, "notes_on_the_results": {"notes": ["Aligned by the mean electrostatic potential, HSE06's valence-band top lies 0.30 eV below r²SCAN+rVV10's, and its conduction-band bottom 0.11 eV above r²SCAN+rVV10's, whose gap is 0.99 eV with the supercell's settings. These values leave out spin–orbit coupling, which narrows the ground state's gap by 0.11 eV. Unless it is said below, a deep level stays put while those edges move, so its depth changes by that edge's shift.", "The level (+1/0) is shallow: no deeper state of its electron was found by a search that began in PBEsol, and a hydrogen-like model with a calculated band mass of 0.28 free-electron masses binds it by under 0.01 eV.", "At a charge of +1, it has 3 Se at 2.89 to 2.93 Å and 3 S at 2.90 to 3.02 Å, where Ba had 5 Se at 3.22 to 3.52 Å and 4 S at 3.36 Å (of which 2 Se are now 4.25 Å away and 1 S is now 4.28 Å away), and lies 0.7 Å off the site.", "With the Fermi level at the valence-band top, the formation energy is 3.60 eV at a charge of −1. By these runs that charge is never stable, and in a larger cell the defect may not keep it.", "With the Fermi level less than 0.72 eV above the valence-band top its energy is below zero, so it would form until it had pushed the Fermi level back.", "The remaining notes are on the crystal's structure and ground state.", "At its size, the gap in r²SCAN+rVV10 is typically 20 to 40% too narrow, by our tests, and can be under half the real one."]}, "run_times": {"this_property": ["Our DFT code, r²SCAN single point, 2 runs (7 atoms): 9 s (75 k-points) and 11 s (243 k-points) on 4 vCPUs (AMD EPYC).", "Our DFT code, r²SCAN single point with band energies, 2 runs (7 atoms, 147 k-points): 10 s (bands at 7 k-points) and 16 s (bands at 65 k-points) on 4 vCPUs (AMD EPYC).", "Our DFT code, HSE06 single point with band energies (7 atoms, 72 k-points, bands at 1 k-point): 33 s on 16 vCPUs (AMD EPYC).", "Our DFT code, r²SCAN single point with band energies (7 atoms, 147 k-points, bands at 4 k-points): 15 s on 4 vCPUs (Intel Xeon).", "Our DFT code, r²SCAN DFPT Γ-point phonons, permittivity and Born charges with their ground state (7 atoms, 147 k-points, further k-points of its own for the field's response): 24 s on 16 vCPUs (AMD EPYC).", "pydefect, finite-size charge corrections, 14 runs: 2 to 3 s each on 4 vCPUs, summing to 32 s.", "Its runs, timed or not, include those on the perfect crystal, and any on an element, but not those behind its hull of competing phases."]}}